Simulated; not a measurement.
{"formula": "ScAu5Zn6", "space_group": "Immm", "property": "electric field gradients and quadrupole couplings", "method": {"name": "r²SCAN", "program": "dft", "known_error": "These runs use's own PAW data, which differ from the ground state's."}, "notes": ["The gradients are for atoms at rest. Vzz is the tensor's principal value of largest size. A coupling is the size of eQVzz/h, for the isotope's tabulated quadrupole moment Q (Stone, IAEA, INDC(NDS)-0833, 2021). A site's number counts its element's sites in the structure's order.", "Spin–orbit coupling is left out, which can move the gradients at and beside Au. In our tests it moved some heavy elements' by next to nothing, and Bi's in Bi₂Se₃ by over half."], "caution": "Some of these results are doubtful; see the notes after them.", "structure": {"cell": {"a": 4.308, "b": 7.252, "c": 12.363}, "sites": [["Sc", "2a", 0, 0, 0], ["Au", "2d", 0.5, 0, 0.5], ["Au", "4i", 0, 0, 0.3105], ["Au", "4j", 0.5, 0, 0.1478], ["Zn", "4h", 0, 0.2191, 0.5], ["Zn", "8l", 0, 0.2772, 0.1707]], "relaxed_in": "r²SCAN", "starting_structure": "a calculated one from the Alexandria database"}, "values": {"sites": {"Sc": {"Vzz_1e21_V_per_m2": -3.38, "asymmetry": 0.6, "isotope": "45Sc", "quadrupole_coupling_size_MHz": 18.0, "highest_NQR_line_MHz": 3.71}, "Au1": {"Vzz_1e21_V_per_m2": -12.0, "asymmetry": 0.61, "Vzz_axis": "along b", "isotope": "197Au", "quadrupole_coupling_size_MHz": 159, "highest_NQR_line_MHz": 84.5}, "Au2": {"Vzz_1e21_V_per_m2": 11.5, "asymmetry": 0.44, "Vzz_axis": "along b", "isotope": "197Au", "quadrupole_coupling_size_MHz": 152, "highest_NQR_line_MHz": 78.2}, "Au3": {"Vzz_1e21_V_per_m2": -5.61, "asymmetry": 0.67, "Vzz_axis": "along c", "isotope": "197Au", "quadrupole_coupling_size_MHz": 74.2, "highest_NQR_line_MHz": 39.8}, "Zn1": {"Vzz_1e21_V_per_m2": 2.1, "asymmetry": 0.5, "isotope": "67Zn", "quadrupole_coupling_size_MHz": 6.18, "highest_NQR_line_MHz": 1.77}, "Zn2": {"Vzz_1e21_V_per_m2": -2.3, "asymmetry": 0.38, "isotope": "67Zn", "quadrupole_coupling_size_MHz": 6.78, "highest_NQR_line_MHz": 1.98}}}, "ground_state": {"method": "r²SCAN", "program": "dft", "energy_above_hull_meV_per_atom": 66, "magnetic_order": "none"}, "notes_on_the_results": {"notes": ["By Löwdin's projections in the DFT code, Au1's d orbitals hold 9.76 electrons, and dxy + dx²−y² − (dxz + dyz)/2 − dz² is +0.02, with z along the axis of Vzz; Au2's d orbitals hold 9.79 electrons, and dxy + dx²−y² − (dxz + dyz)/2 − dz² is 0.00, with z along the axis of Vzz; Au3's d orbitals hold 9.70 electrons, and dxy + dx²−y² − (dxz + dyz)/2 − dz² is +0.01, with z along the axis of Vzz. These counts move charge from anions to cations, so they compare only between sites with like neighbours, and to about 0.03 electron. A positive imbalance makes Vzz more positive, but uneven p orbitals, which aren't counted, often outweigh it.", "The gradient at Au1, Au2 and Au3 is less sure than the known error says. Those of linear gold(I) were 11 to 38% too small, and those of square-planar gold(III) up to 1.9 mm/s off, most of all where the measured one is near zero.", "At Sc, Zn1 and Zn2, a coarser mesh of k-points may change the gradient by up to a quarter, or by 0.04 × 10²¹ V/m² where it is small."]}, "run_times": {"this_property": ["r²SCAN single point with electric field gradients (12 atoms, 1,080 k-points): 1.9 min on 4 vCPUs (Intel Xeon).", "r²SCAN single point with electric field gradients on a coarser k-mesh as a check (12 atoms, 480 k-points): 56 s on 4 vCPUs (Intel Xeon).", "r²SCAN single point (12 atoms, 480 k-points): 15 s on 16 vCPUs (AMD EPYC).", "Together these used 15 vCPU-minutes."]}}